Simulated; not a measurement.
{"formula": "Na4Al3Ge3O12Br", "space_group": "P-43n", "property": "refractive index and optical absorption", "method": {"name": "r²SCAN by independent particles, moved to HSE06's gap, without excitons, local fields, phonons or spin–orbit coupling", "program": "dft", "known_error": "In our tests on 54 crystals with direct gaps over 1.2 eV, it missed the refractive index measured below the gap by 3% on average, while Abbe numbers were about a quarter too high, and absorption near the edge was often only half the measured."}, "notes": ["The remaining notes are on the crystal's structure and ground state.", "The gap in r²SCAN is typically 20 to 30% too narrow, by our tests."], "caution": "Some of these results are doubtful; see the notes after them.", "structure": {"cell": {"a": 9.091}, "sites": [["Na", "8e", 0.1807, 0.1807, 0.1807], ["Al", "6c", 0.25, 0.5, 0], ["Ge", "6d", 0.25, 0, 0.5], ["O", "24i", 0.0704, 0.3559, 0.6447], ["Br", "2a", 0, 0, 0]], "relaxed_in": "r²SCAN", "starting_structure": "a measured one from the Crystallography Open Database"}, "values": {"refractive_index_at_long_wavelengths": 1.54, "electronic_permittivity": 2.37, "refractive_index_at_589_nm": 1.56, "abbe_number": 49, "onset_of_direct_absorption_at_1_per_μm_eV": 5.51, "onset_above_band_gap_eV": 0.04, "onset_of_direct_absorption_at_10_per_μm_eV": 6.65, "direct_absorption_at_589_nm_per_μm": 0, "efficiency_of_an_ideal_solar_cell_0.5_μm_thick_by_direct_absorption_percent": 0.0}, "ground_state": {"method": "r²SCAN", "program": "dft", "energy_above_hull_meV_per_atom": 0, "magnetic_order": "none"}, "notes_on_the_results": {"notes": ["Every transition is moved up by 0.82 eV, which makes the least direct gap 5.47 eV, as in HSE06. That is also its band gap.", "The transition across r²SCAN's least direct gap, at Γ, is allowed: its Kane energy 2|p|²/m is 1.86 eV, as a mean over polarisations. That is summed over the 3 transitions within about 0.03 eV of the lowest.", "Up to 12 eV, the mean ε₂, smoothed by 0.1 eV, has peaks of 2.1 at 8.5 eV, 2.4 at 10.3 eV and 2.1 at 11.3 eV.", "Spin–orbit coupling, which is left out, narrows the least direct gap by 0.14 eV, and may move the onsets by as much.", "The onsets share the error of HSE06's gap. In our tests on crystals other than halides to which it gave 4 to 6 eV, HSE06 missed 14 measured band gaps by 0.4 eV on average, nearly always too narrow, and 28 edges of absorption by as much, either way."]}, "run_times": {"this_property": ["HSE06 single point (46 atoms, 2×2×2 k-mesh): 11 s on 16 vCPUs (AMD EPYC).", "r²SCAN single point with independent-particle optics (46 atoms, 3×3×3 k-mesh, 318 bands, k·p interpolation between the k-points): 2.0 min on 4 vCPUs (AMD EPYC).", "r²SCAN single point with independent-particle optics (46 atoms, 3×3×3 k-mesh, 1 k-point for the optics, 93 empty bands): 51 s on 4 vCPUs (AMD EPYC).", "Together these used 15 vCPU-minutes."]}}